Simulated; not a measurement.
{"formula": "Zr3Pd4P4", "space_group": "Immm", "property": "optical response and colour of a metal", "method": {"name": "r²SCAN", "program": "dft", "known_error": "In our tests on 21 metals, its reflectance near 633 nm missed the measured one by 4 percentage points in the median, but by 19 to 28 in copper, TiN and AuAl₂, and in an earlier test by 38 in VN."}, "notes": ["The spectrum is that of independent particles, without local fields or spin–orbit coupling. The free electrons' damping isn't calculated, but taken as 0.1 eV. The transitions between bands are smeared by 0.1 eV, and their lifetimes, which would smooth peaks and dips, are left out.", "A reflectance is a flat surface's at normal incidence, and the colour is that of its mirror reflection in daylight. They and ε are means over polarisations. The film is free-standing and has that mean ε, and the sunlight is AM1.5G. The sphere is far smaller than the wavelength, and a value for a range is a mean over photon energy.", "The lowest plasmon is taken as the first energy at which ε₁ rises through zero with an ε₂ under 2, or under 5 if that zero is sharp. The strongest peak of energy loss can lie far higher. Over 8 eV ε₁ often grazes zero, so the plasmon can be many eV wide, and another zero could have counted. Its energy hasn't been tested against measurement."], "structure": {"cell": {"a": 3.642, "b": 7.477, "c": 12.93}, "sites": [["Zr", "2a", 0, 0, 0], ["Zr", "4j", 0.5, 0, 0.3826], ["Pd", "8l", 0, 0.3142, 0.3279], ["P", "4h", 0, 0.2101, 0.5], ["P", "4i", 0, 0, 0.2295]], "relaxed_in": "r²SCAN", "starting_structure": "a calculated one from the Alexandria database"}, "values": {"unscreened_plasma_energy_of_free_electrons_eV": 2.4, "least_unscreened_plasma_energy_over_polarisations_eV": 2.2, "polarisation_of_plasmon_and_onset": "along b", "lowest_plasmon_eV": 18.07, "interband_onset_eV": null, "reflectance_percent": {"450 nm": 50, "550 nm": 47, "633 nm": 50, "650 nm": 50}, "permittivity_at_633_nm": {"ε1": 5.3, "ε2": 19}, "interband_ε2": {"0.5 eV": 36, "0.75 eV": 48, "1 eV": 36, "1.25 eV": 26, "1.5 eV": 22, "2 eV": 19, "3 eV": 15, "5 eV": 8.1}, "colour_CIELAB": {"L*": 75, "a*": 2, "b*": -1, "C*": 2}, "sunlight_absorbed_by_an_opaque_piece_percent": 47, "daylight_through_a_10_nm_film_percent": 25, "width_of_hyperbolic_range_eV": 0.0, "absorption_of_a_small_sphere_in_water_um2_per_um3": {"400 to 700 nm": 13, "700 to 1350 nm": 5.2}, "mean_interband_ε2_from_800_to_2500_nm": 34}, "ground_state": {"method": "r²SCAN", "program": "dft", "energy_above_hull_meV_per_atom": 83, "magnetic_order": "none"}, "notes_on_the_results": {"notes": ["The free electrons' plasma energy is 2.40 eV (2.4 along a, 2.6 along b and 2.2 along c). The plasmon is given for light polarised along b, where the crystal conducts best. That polarisation's ε₁ first rises through zero at 0.46 eV, but with an ε₂ of 38 that is too damped to count as a plasmon. The lowest zero that is sharp, or has little loss, is the plasmon at 18.07 eV.", "Up to 8 eV, the mean ε₂ of the transitions between bands has a local peak of 50 at 0.8 eV. For light polarised along b, the ε₂ of the transitions between bands is already over 1 at 0.3 eV, the lowest energy that is looked at, so no onset is given. A clear window, in which it stays under 1 just above the plasmon, is looked for only where the plasmon lies under 5 eV.", "At 633 nm, depending on the polarisation, it reflects 52% along a, 50% along b and 47% along c, a contrast of 5 points.", "The absorption of a small sphere of it in water has no strong, clear peak between 0.5 and 5 eV, but rises to 48 μm² per μm³ by 5 eV. The sphere's plasmon needs ε₁ near −3.5 and a small ε₂.", "From 2.62 eV to 3.33 eV, ε₁ is negative for one polarisation and positive for another, and that is the widest of several such stretches. But to count as hyperbolic it has to be larger in size than ε₂ in both, and no such range is 0.05 eV wide. Within that stretch it comes nearest at 2.76 eV, where ε is 0.89 + 14i along a, −1.9 + 17i along b and 5.7 + 20i along c."]}, "run_times": {"this_property": ["r²SCAN single point with independent-particle optics (11 atoms, 384 k-points, 154 bands, k·p interpolation between the k-points): 3.0 min on 4 vCPUs (Intel Xeon)."]}}